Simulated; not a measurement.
{"formula": "ZrSe2", "space_group": "P-3m1", "property": "relaxed structure and ground state", "method": {"name": "optB88-vdW", "program": "VASP 6.6.1", "in_general": "The crystal is relaxed with density functional theory in VASP, a plane-wave PAW code, using optB88-vdW, a nonlocal van der Waals functional, with spin. DFT starts from a learned potential's guess (PET-MAD or PET-OMat) where that lies near the starting structure, and from the starting structure too where the guess goes far. A few collinear magnetic orders are tried wherever a moment survives, and the relaxation keeps the starting symmetry unless such an order lowers it. All this is at 0 K, for perfectly ordered crystals, without zero-point energy, spin–orbit coupling or a Hubbard U. VASP gives the energies, forces and stresses, and our own optimiser moves the atoms and the cell, with the stress corrected for the finite cutoff."}, "structure": {"cell": {"a": 3.793, "c": 6.204}, "sites": [["Zr", "1a", 0, 0, 0], ["Se", "2d", "1/3", "2/3", 0.2564]], "relaxed_in": "optB88-vdW", "starting_structure": "a calculated one from the Materials Project", "before_relaxation": {"space_group": "P-3m1", "cell": {"a": 3.811, "c": 6.4}, "sites": [["Zr", "1a", 0, 0, 0], ["Se", "2d", "1/3", "2/3", 0.2441]]}}, "values": {"volume_Å3_per_atom": 25.76, "density_g_per_cm3": 5.35, "formation_energy_eV_per_atom": -1.402, "band_gap_eV": 0.29, "least_direct_gap_eV": 1.05, "magnetic_order": "none"}, "notes_on_the_results": {"notes": ["Relaxed ZrSe₂: space group P-3m1, 3 atoms in the primitive cell, 25.76 Å³ per atom, 5.35 g/cm³", "Neighbours: Zr has 6 Se at 2.71 Å [ZrSe₆ octahedron]. Se has 3 Zr at 2.71 Å. The shortest Zr–Zr distance is 3.79 Å.", "The strongest bonds, judged by their lengths, form layers, and the shortest contact between those is Se–Se at 3.73 Å.", "Formation energy: −1.402 eV per atom, from hcp Zr (space group P6_3/mmc) and trigonal Se (space group P3_121).", "Magnetism: no moments survive from a start with parallel spins.", "Band gap (optB88-vdW): 0.29 eV, indirect, from Γ to L. The least direct gap is 1.05 eV, at Γ."]}, "run_times": {"this_calculation": ["VASP, optB88-vdW single point, 2 runs (3 atoms): 17 s (75 k-points, spin-polarised, light settings) and 23 s (288 k-points) on 16 vCPUs (Intel Xeon).", "The learned potential PET-OMat, finite-difference Hessian to precondition DFT's relaxation, 2 runs (3 atoms): 10 to 11 s each on 4 vCPUs (AMD EPYC).", "VASP, optB88-vdW relaxation, 2 runs (3 atoms): 53 s (288 k-points, 3 steps) and 60 s (144 k-points, 5 steps) on 16 vCPUs.", "VASP, optB88-vdW single point with band energies (3 atoms, 288 k-points, bands at 235 k-points): 57 s on 16 vCPUs (Intel Xeon).", "Together these used 57 vCPU-minutes."]}}